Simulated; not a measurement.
{"formula": "CaZr2Zn3", "space_group": "P4/mmm", "property": "Bader charges", "method": {"name": "r²SCAN, with Bader's analysis of the density", "program": "our DFT code", "known_error": "In our tests on over 100 crystals, our DFT code's and VASP's mean charges of an element differed by 0.01 e in the median, and by about 0.3 e at most, in perchlorates, where our DFT code's match a calculation with all the electrons."}, "notes": ["Sites are numbered by element in the order of the structure's list, and are given only where an element's atoms differ by 0.05 e or more.", "A Bader charge is not an oxidation state: in a salt it's usually smaller, and in an alloy it also counts how the atoms share the space.", "Our own script averages the atoms' charges, and gives any maximum of the density on a bond between two like atoms of a non-metal or metalloid to those atoms.", "Electrons between the atoms, as in an electride, count as an atom's unless the density has a maximum there."], "values": {"mean_charges_e": {"Ca": 1.28, "Zr": 1.11, "Zn": -1.17}, "charges_of_unlike_sites_e": {"Zn1": -0.97, "Zn2": -1.27}, "mean_basin_volumes_Å3": {"Ca": 14.8, "Zr": 17.3, "Zn": 23.5}}, "structure": {"cell": {"a": 3.417, "c": 10.263}, "sites": [["Ca", "1a", 0, 0, 0], ["Zr", "2g", 0, 0, 0.3407], ["Zn", "1d", 0.5, 0.5, 0.5], ["Zn", "2h", 0.5, 0.5, 0.1972]], "relaxed_in": "r²SCAN", "starting_structure": "a calculated one from the Alexandria database"}, "ground_state": {"method": "r²SCAN", "program": "our DFT code", "energy_above_hull_meV_per_atom": 36, "magnetic_order": "none"}, "run_times": {"this_property": ["Our DFT code, r²SCAN single point with Bader charges (6 atoms, 726 k-points): 11 s on 4 vCPUs (AMD EPYC)."]}}